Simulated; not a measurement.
{"formula": "BaCaZnIn", "space_group": "F-43m", "property": "plasma frequency and Fermi velocity", "method": {"name": "r²SCAN", "program": "The DFT code and BoltzTraP2 26.3.1", "known_error": "In our tests on 28 metals, its plasma frequencies missed the measured ones by 13% in the median and were mostly too high, most of all in the magnets Fe and FeSn, at 1.7 and 2.6 times the measured."}, "notes": ["BoltzTraP2 interpolated the bands from 145 irreducible k-points. The sums over the Fermi surface are at 300 K, without spin–orbit coupling. The plasma frequency is Drude's, unscreened. All electrons are taken to have one mean free path λ, which isn't calculated. Correlations that make electrons heavier are left out."], "structure": {"cell": {"a": 7.987}, "sites": [["Ba", "4a", 0, 0, 0], ["Ca", "4b", 0.5, 0.5, 0.5], ["Zn", "4c", 0.25, 0.25, 0.25], ["In", "4d", 0.75, 0.75, 0.75]], "relaxed_in": "r²SCAN", "starting_structure": "a calculated one from the Alexandria database"}, "values": {"plasma_frequency_eV": 4.41, "rms_fermi_velocity_1e5_m_per_s": 5.56, "resistivity_times_mean_free_path_1e-16_ohm_m2": 15.2}, "ground_state": {"method": "r²SCAN", "program": "dft", "energy_above_hull_meV_per_atom": 97, "magnetic_order": "none"}, "notes_on_the_results": {"notes": ["On their own k-mesh, these sums have 0.76 states per eV and atom at the Fermi level."]}, "run_times": {"this_property": ["r²SCAN single point with band energies, 5 runs (4 atoms, 7×7×7 k-mesh): from 8 s (bands at 29 k-points) to 21 s (bands at 320 k-points) on 4 vCPUs (AMD EPYC), summing to 72 s.", "BoltzTraP2, band interpolation and Boltzmann transport, 3 runs (4 atoms, 4 bands): from 7 s (145 irreducible k-points) to 8 s (72 irreducible k-points) on 4 vCPUs (AMD EPYC), summing to 23 s.", "Together these used 6.3 vCPU-minutes."]}}